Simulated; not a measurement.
{"formula": "Cs2Cu2CdBr6", "space_group": "C2/m", "property": "Bader charges", "method": {"name": "r²SCAN+rVV10, with Bader's analysis of the density", "program": "our DFT code", "known_error": "In our tests on over 100 crystals, our DFT code's and VASP's mean charges of an element differed by 0.01 e in the median, and by about 0.3 e at most, in perchlorates, where our DFT code's match a calculation with all the electrons."}, "notes": ["A Bader charge is not an oxidation state: in a salt it's usually smaller, and in an alloy it also counts how the atoms share the space.", "Our own script averages the atoms' charges, and gives any maximum of the density on a bond between two like atoms of a non-metal or metalloid to those atoms.", "The remaining notes are on the crystal's structure and ground state.", "r²SCAN binds monovalent Cu in halides too weakly against divalent Cu and the metal, by 0.3 to 0.5 eV for each Cu atom in our tests against measurement. So it makes the real CuCl, CuBr and CuI unstable, and halides with less Cu too stable.", "r²SCAN+rVV10 puts Cu's and Ag's filled d levels too high, so such a compound's gap is typically 1 to 2 eV too narrow, and can close."], "structure": {"cell": {"a": 13.542, "b": 7.736, "c": 7.78, "beta": 122.5}, "sites": [["Cs", "4i", 0.2425, 0, 0.7329], ["Cu", "4i", 0.4379, 0, 0.3012], ["Cd", "2a", 0, 0, 0], ["Br", "4i", 0.2446, 0, 0.2264], ["Br", "8j", 0.022, 0.2423, 0.2776]], "relaxed_in": "r²SCAN+rVV10", "starting_structure": "a calculated one from the Alexandria database"}, "values": {"mean_charges_e": {"Cs": 0.86, "Cu": 0.49, "Cd": 1.07, "Br": -0.63}, "mean_basin_volumes_Å3": {"Cs": 39.0, "Cu": 15.4, "Cd": 17.1, "Br": 36.3}}, "ground_state": {"method": "r²SCAN+rVV10", "program": "our DFT code", "energy_above_hull_meV_per_atom": 36, "magnetic_order": "none"}, "run_times": {"this_property": ["Our DFT code, r²SCAN+rVV10 single point with Bader charges (11 atoms, 120 k-points): 15 s on 16 vCPUs (Intel Xeon)."]}}